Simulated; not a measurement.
{"material": "β-Al₀.₅In₀.₂₅Ga₁.₂₅O₃/β-Al₁.₂₅In₀.₂₅Ga₀.₅O₃ on β-Ga₂O₃(010)", "family": "junctions of β-Ga₂O₃'s alloys", "design": {"substrate": "beta-Ga2O3", "face": "010", "first": "beta-Al0.5In0.25Ga1.25O3", "second": "beta-Al1.25In0.25Ga0.5O3"}, "junction": "β-Al₀.₅In₀.₂₅Ga₁.₂₅O₃/β-Al₁.₂₅In₀.₂₅Ga₀.₅O₃ on β-Ga₂O₃(010)", "structure": "β-gallia", "substrate": "β-Ga₂O₃", "face": "(010)", "method": {"program": "dft", "version": "0.2.0 for most permittivities and relaxations of superlattices", "settings": "PAW at 520 eV. Each layer is relaxed in r²SCAN as a strained bulk crystal. Its band edges are those of a dielectric-dependent hybrid, which is PBE0 with its share of exact exchange set once to the inverse of the layer's electronic permittivity in r²SCAN. r²SCAN adds the shifts from a finer k-mesh and from spin–orbit coupling. The potentials at the atoms of an r²SCAN superlattice line up the two layers, whose middles are held while the interfaces relax, and the barriers are the mean of its two interfaces'."}, "check_against_measurements": {"summary": "The barrier for electrons was compared with 10 measured junctions of β-(Al,Ga)₂O₃ on β-Ga₂O₃ (Bhuiyan et al., 2020, 2021 and 2023; Wakabayashi et al., 2018), each a valence offset from photoemission plus measured gaps, with up to 52% Al, which was rounded to eighths. Its mean error was 0.07 eV in a value and 0.12 eV in a change between two junctions, but nine of the ten come from one laboratory and are uncertain by 0.15 to 0.2 eV, and four are on (100), which isn't offered here since its calculated value depends by up to 0.2 eV on where the alloy's cell is cut. The barrier for holes, on which the type of alignment rests, failed its check, and the face's effect, alloys with In or more Al, other substrates and the gaps are unchecked.", "properties": {"barrier for electrons": {"bar": "met", "least_change_taken_as_resolved": "0.2 eV"}}, "failed": {"barrier for holes": "an error in a change of 0.133 eV, against a bar of 0.06 and 0.125 for predicting no change"}}, "warnings": "An alloy is one small ordered cell, the interfaces are undoped, and the atoms don't vibrate. Whether a layer could be grown, or would relax its strain, separate or take another structure, is untested.", "definitions": "The barrier for electrons is the second layer's conduction edge less the first's, and that for holes is the first's valence edge less the second's. Of the four methods, the last is the result, and the only one that the check against measurements speaks of. The substrate only sets the lattice in the plane. Strain is positive under tension, against a lattice that in an alloy is interpolated linearly between calculated ones.", "barriers_from_the_first_layer_into_the_second_eV": {"r²SCAN": {"electrons": 0.481, "holes": 0.025}, "HSE06": {"electrons": 0.44, "holes": 0.056}, "dielectric-dependent hybrid": {"electrons": 0.524, "holes": 0.224}, "that hybrid with spin–orbit coupling": {"electrons": 0.524, "holes": 0.223}}, "calculated_alignment": "straddling (type I)", "layers": [{"material": "β-Al₀.₅In₀.₂₅Ga₁.₂₅O₃", "is_an_ordered_model_of_an_alloy": true, "strains_along_the_cell_vectors_in_the_plane_percent": [-0.09, -0.57], "principal_strains_in_the_plane_percent": [-0.87, 0.04], "strain_along_the_growth_percent": 0.02, "mean_bonds_A": {"In–O": 2.13, "Ga–O": 1.994, "Al–O": 1.953, "Ga–O in tetrahedra": 1.843}, "electronic_permittivity_r2scan": 3.59, "share_of_exact_exchange": 0.279, "orbitals_of_the_edges_r2scan": {"valence": {"O 2p": 0.983, "Ga 3d": 0.01}, "conduction": {"O 2s": 0.295, "O 2p": 0.065, "In 5s": 0.134, "Ga 4s": 0.417, "Ga 4p": 0.007, "Al 3s": 0.076}}, "gap_eV": {"r²SCAN": 3.052, "HSE06": 4.154, "dielectric-dependent hybrid": 5.17, "that hybrid with spin–orbit coupling": 5.172}, "structure_before_relaxing_A": {"symbols": ["O", "O", "O", "O", "O", "O", "O", "O", "O", "O", "O", "O", "In", "Ga", "Al", "Al", "Ga", "Ga", "Ga", "Ga"], "cell": [[5.809, 0.0, 0.0], [-2.925066, 11.899769, 0.0], [0.0, 0.0, 3.061664]], "positions": [[0.156354, 1.963462, 0.0], [2.764431, 2.05866, 0.0], [0.04208, 5.902285, 0.0], [2.841854, 5.997484, 0.0], [0.119503, 9.841109, 0.0], [2.72758, 9.936307, 0.0], [4.304387, 0.047599, 1.530832], [1.582036, 3.891225, 1.530832], [4.190113, 3.986423, 1.530832], [-1.306179, 7.913346, 1.530832], [1.301898, 8.008545, 1.530832], [-1.420453, 11.85217, 1.530832], [2.990452, 4.045922, 0.0], [-0.106518, 7.853848, 0.0], [1.356015, 1.903963, 1.530832], [1.527919, 9.995806, 1.530832], [4.354899, 1.070979, 0.0], [-1.470965, 10.82879, 0.0], [-0.008432, 4.878905, 1.530832], [2.892366, 7.020864, 1.530832]]}, "structure_after_relaxing_A": {"symbols": ["O", "O", "O", "O", "O", "O", "O", "O", "O", "O", "O", "O", "In", "Ga", "Al", "Al", "Ga", "Ga", "Ga", "Ga"], "cell": [[5.809, 0.0, 0.0], [-2.925066, 11.899769, 0.0], [0.0, 0.0, 3.05456]], "positions": [[0.168385, 1.797324, 0.0], [2.676492, 1.885852, -0.0], [0.101921, 5.971237, 0.0], [2.877726, 6.171885, 0.0], [0.150433, 9.895926, 0.0], [2.669396, 9.965384, -0.0], [4.296772, -0.034279, 1.52728], [1.455451, 3.747541, 1.52728], [4.353559, 3.930125, 1.52728], [-1.253435, 7.993791, 1.52728], [1.32142, 8.135084, 1.52728], [-1.465268, 11.826203, 1.52728], [2.962208, 4.046652, -0.0], [-0.058073, 7.921743, 0.0], [1.294874, 1.770727, 1.52728], [1.508386, 10.041201, 1.52728], [4.322955, 0.992035, -0.0], [-1.496774, 10.805532, -0.0], [0.034747, 4.939457, 1.52728], [2.918167, 7.19427, 1.52728]]}}, {"material": "β-Al₁.₂₅In₀.₂₅Ga₀.₅O₃", "is_an_ordered_model_of_an_alloy": true, "strains_along_the_cell_vectors_in_the_plane_percent": [1.15, 0.8], "principal_strains_in_the_plane_percent": [0.55, 1.26], "strain_along_the_growth_percent": -0.57, "mean_bonds_A": {"In–O": 2.133, "Al–O": 1.956, "Al–O in tetrahedra": 1.788, "Ga–O in tetrahedra": 1.842}, "electronic_permittivity_r2scan": 3.31, "share_of_exact_exchange": 0.302, "orbitals_of_the_edges_r2scan": {"valence": {"O 2p": 0.978, "Al 3p": 0.013}, "conduction": {"O 2s": 0.274, "O 2p": 0.115, "In 5s": 0.183, "In 5p": 0.007, "Al 3s": 0.153, "Al 3p": 0.016, "Ga 4s": 0.248}}, "gap_eV": {"r²SCAN": 3.557, "HSE06": 4.651, "dielectric-dependent hybrid": 5.918, "that hybrid with spin–orbit coupling": 5.919}, "structure_before_relaxing_A": {"symbols": ["O", "O", "O", "O", "O", "O", "O", "O", "O", "O", "O", "O", "In", "Al", "Al", "Al", "Al", "Al", "Ga", "Ga"], "cell": [[5.809, 0.0, 0.0], [-2.925066, 11.899769, 0.0], [0.0, 0.0, 2.988865]], "positions": [[0.156354, 1.963462, 0.0], [2.764431, 2.05866, 0.0], [0.04208, 5.902285, 0.0], [2.841854, 5.997484, 0.0], [0.119503, 9.841109, 0.0], [2.72758, 9.936307, 0.0], [4.304387, 0.047599, 1.494432], [1.582036, 3.891225, 1.494432], [4.190113, 3.986423, 1.494432], [-1.306179, 7.913346, 1.494432], [1.301898, 8.008545, 1.494432], [-1.420453, 11.85217, 1.494432], [2.990452, 4.045922, 0.0], [-0.106518, 7.853848, 0.0], [1.356015, 1.903963, 1.494432], [1.527919, 9.995806, 1.494432], [4.354899, 1.070979, 0.0], [-1.470965, 10.82879, 0.0], [-0.008432, 4.878905, 1.494432], [2.892366, 7.020864, 1.494432]]}, "structure_after_relaxing_A": {"symbols": ["O", "O", "O", "O", "O", "O", "O", "O", "O", "O", "O", "O", "In", "Al", "Al", "Al", "Al", "Al", "Ga", "Ga"], "cell": [[5.809, 0.0, 0.0], [-2.925066, 11.899769, 0.0], [0.0, 0.0, 2.987773]], "positions": [[0.133352, 1.700759, 0.0], [2.716427, 1.838043, 0.0], [0.10988, 6.065597, -0.0], [2.877985, 6.17653, -0.0], [0.094466, 9.885419, 0.0], [2.68972, 10.014821, 0.0], [4.275379, 0.016334, 1.493887], [1.431247, 3.733743, 1.493887], [4.381359, 3.947038, 1.493887], [-1.205162, 7.995172, 1.493887], [1.296515, 8.153105, 1.493887], [-1.458646, 11.726856, 1.493887], [2.957136, 4.036182, 0.0], [-0.040671, 7.960462, -0.0], [1.29331, 1.702451, 1.493887], [1.490793, 10.069649, 1.493887], [4.317387, 0.966297, 0.0], [-1.501552, 10.782545, 0.0], [0.045787, 4.989192, 1.493887], [2.934628, 7.237497, 1.493887]]}}], "superlattice": {"thicknesses_A": {"β-Al₀.₅In₀.₂₅Ga₁.₂₅O₃": 10.7, "β-Al₁.₂₅In₀.₂₅Ga₀.₅O₃": 10.5}, "atoms_held": [2, 5, 9, 12, 16, 19, 22, 25, 29, 32, 36, 39, 44, 47, 50, 53, 58, 61, 64, 67, 71, 74, 78, 81, 85, 88, 93, 96, 100, 103, 107, 110, 113, 116, 121, 124, 127, 130, 135, 138], "structure_before_relaxing_A": {"symbols": ["O", "O", "O", "O", "O", "O", "O", "O", "O", "O", "O", "O", "O", "O", "O", "O", "O", "O", "O", "O", "O", "O", "O", "O", "O", "O", "O", "O", "O", "O", "O", "O", "O", "O", "O", "O", "O", "O", "O", "O", "O", "O", "In", "In", "In", "In", "Ga", "Ga", "Ga", "Al", "Al", "Al", "Al", "Al", "Al", "Al", "Ga", "Ga", "Ga", "Ga", "Ga", "Ga", "Ga", "Ga", "Ga", "Ga", "Ga", "Ga", "Ga", "Ga", "O", "O", "O", "O", "O", "O", "O", "O", "O", "O", "O", "O", "O", "O", "O", "O", "O", "O", "O", "O", "O", "O", "O", "O", "O", "O", "O", "O", "O", "O", "O", "O", "O", "O", "O", "O", "O", "O", "O", "O", "O", "O", "In", "In", "In", "Al", "Al", "Al", "Al", "Al", "Al", "Al", "Al", "Al", "Al", "Al", "Al", "Al", "Al", "Al", "Al", "Al", "Al", "Ga", "Ga", "Ga", "Ga", "Ga", "Ga", "Ga"], "cell": [[5.809, 0.0, 0.0], [-2.925066, 11.899769, 0.0], [0.0, 0.0, 21.148165]], "positions": [[0.168385, 1.797324, 0.0], [0.168385, 1.797324, 3.05456], [0.168385, 1.797324, 6.10912], [0.168385, 1.797324, 9.16368], [2.676492, 1.885852, 3.05456], [2.676492, 1.885852, 6.10912], [2.676492, 1.885852, 9.16368], [0.101921, 5.971237, 0.0], [0.101921, 5.971237, 3.05456], [0.101921, 5.971237, 6.10912], [0.101921, 5.971237, 9.16368], [2.877726, 6.171885, 3.05456], [2.877726, 6.171885, 6.10912], [2.877726, 6.171885, 9.16368], [0.150433, 9.895926, 0.0], [0.150433, 9.895926, 3.05456], [0.150433, 9.895926, 6.10912], [0.150433, 9.895926, 9.16368], [2.669396, 9.965384, 3.05456], [2.669396, 9.965384, 6.10912], [2.669396, 9.965384, 9.16368], [1.371706, 11.86549, 1.52728], [1.371706, 11.86549, 4.58184], [1.371706, 11.86549, 7.6364], [1.455451, 3.747541, 1.52728], [1.455451, 3.747541, 4.58184], [1.455451, 3.747541, 7.6364], [1.455451, 3.747541, 10.69096], [4.353559, 3.930125, 1.52728], [4.353559, 3.930125, 4.58184], [4.353559, 3.930125, 7.6364], [-1.253435, 7.993791, 1.52728], [-1.253435, 7.993791, 4.58184], [-1.253435, 7.993791, 7.6364], [-1.253435, 7.993791, 10.69096], [1.32142, 8.135084, 1.52728], [1.32142, 8.135084, 4.58184], [1.32142, 8.135084, 7.6364], [-1.465268, 11.826203, 1.52728], [-1.465268, 11.826203, 4.58184], [-1.465268, 11.826203, 7.6364], [-1.465268, 11.826203, 10.69096], [2.962208, 4.046652, 0.0], [2.962208, 4.046652, 3.05456], [2.962208, 4.046652, 6.10912], [2.962208, 4.046652, 9.16368], [-0.058073, 7.921743, 3.05456], [-0.058073, 7.921743, 6.10912], [-0.058073, 7.921743, 9.16368], [1.294874, 1.770727, 1.52728], [1.294874, 1.770727, 4.58184], [1.294874, 1.770727, 7.6364], [1.508386, 10.041201, 1.52728], [1.508386, 10.041201, 4.58184], [1.508386, 10.041201, 7.6364], [1.508386, 10.041201, 10.69096], [4.322955, 0.992035, 0.0], [4.322955, 0.992035, 3.05456], [4.322955, 0.992035, 6.10912], [4.322955, 0.992035, 9.16368], [-1.496774, 10.805532, 3.05456], [-1.496774, 10.805532, 6.10912], [-1.496774, 10.805532, 9.16368], [0.034747, 4.939457, 1.52728], [0.034747, 4.939457, 4.58184], [0.034747, 4.939457, 7.6364], [2.918167, 7.19427, 1.52728], [2.918167, 7.19427, 4.58184], [2.918167, 7.19427, 7.6364], [2.918167, 7.19427, 10.69096], [0.133352, 1.700759, 12.184846], [0.133352, 1.700759, 15.172619], [0.133352, 1.700759, 18.160392], [2.716427, 1.838043, 12.184846], [2.716427, 1.838043, 15.172619], [2.716427, 1.838043, 18.160392], [2.716427, 1.838043, -0.0], [0.10988, 6.065597, 12.184846], [0.10988, 6.065597, 15.172619], [0.10988, 6.065597, 18.160392], [2.877985, 6.17653, 12.184846], [2.877985, 6.17653, 15.172619], [2.877985, 6.17653, 18.160392], [2.877985, 6.17653, -0.0], [0.094466, 9.885419, 12.184846], [0.094466, 9.885419, 15.172619], [0.094466, 9.885419, 18.160392], [2.68972, 10.014821, 12.184846], [2.68972, 10.014821, 15.172619], [2.68972, 10.014821, 18.160392], [2.68972, 10.014821, -0.0], [4.275379, 0.016334, 10.69096], [4.275379, 0.016334, 13.678733], [4.275379, 0.016334, 16.666506], [4.275379, 0.016334, 19.654279], [1.431247, 3.733743, 13.678733], [1.431247, 3.733743, 16.666506], [1.431247, 3.733743, 19.654279], [4.381359, 3.947038, 10.69096], [4.381359, 3.947038, 13.678733], [4.381359, 3.947038, 16.666506], [4.381359, 3.947038, 19.654279], [-1.205162, 7.995172, 13.678733], [-1.205162, 7.995172, 16.666506], [-1.205162, 7.995172, 19.654279], [1.296515, 8.153105, 10.69096], [1.296515, 8.153105, 13.678733], [1.296515, 8.153105, 16.666506], [1.296515, 8.153105, 19.654279], [-1.458646, 11.726856, 13.678733], [-1.458646, 11.726856, 16.666506], [-1.458646, 11.726856, 19.654279], [2.957136, 4.036182, 12.184846], [2.957136, 4.036182, 15.172619], [2.957136, 4.036182, 18.160392], [-0.040671, 7.960462, 12.184846], [-0.040671, 7.960462, 15.172619], [-0.040671, 7.960462, 18.160392], [-0.040671, 7.960462, -0.0], [1.29331, 1.702451, 10.69096], [1.29331, 1.702451, 13.678733], [1.29331, 1.702451, 16.666506], [1.29331, 1.702451, 19.654279], [1.490793, 10.069649, 13.678733], [1.490793, 10.069649, 16.666506], [1.490793, 10.069649, 19.654279], [4.317387, 0.966297, 12.184846], [4.317387, 0.966297, 15.172619], [4.317387, 0.966297, 18.160392], [-1.501552, 10.782545, 12.184846], [-1.501552, 10.782545, 15.172619], [-1.501552, 10.782545, 18.160392], [-1.501552, 10.782545, -0.0], [0.045787, 4.989192, 10.69096], [0.045787, 4.989192, 13.678733], [0.045787, 4.989192, 16.666506], [0.045787, 4.989192, 19.654279], [2.934628, 7.237497, 13.678733], [2.934628, 7.237497, 16.666506], [2.934628, 7.237497, 19.654279]]}, "structure_after_relaxing_A": {"symbols": ["O", "O", "O", "O", "O", "O", "O", "O", "O", "O", "O", "O", "O", "O", "O", "O", "O", "O", "O", "O", "O", "O", "O", "O", "O", "O", "O", "O", "O", "O", "O", "O", "O", "O", "O", "O", "O", "O", "O", "O", "O", "O", "In", "In", "In", "In", "Ga", "Ga", "Ga", "Al", "Al", "Al", "Al", "Al", "Al", "Al", "Ga", "Ga", "Ga", "Ga", "Ga", "Ga", "Ga", "Ga", "Ga", "Ga", "Ga", "Ga", "Ga", "Ga", "O", "O", "O", "O", "O", "O", "O", "O", "O", "O", "O", "O", "O", "O", "O", "O", "O", "O", "O", "O", "O", "O", "O", "O", "O", "O", "O", "O", "O", "O", "O", "O", "O", "O", "O", "O", "O", "O", "O", "O", "O", "O", "In", "In", "In", "Al", "Al", "Al", "Al", "Al", "Al", "Al", "Al", "Al", "Al", "Al", "Al", "Al", "Al", "Al", "Al", "Al", "Al", "Ga", "Ga", "Ga", "Ga", "Ga", "Ga", "Ga"], "cell": [[5.809, 0.0, 0.0], [-2.925066, 11.899769, 0.0], [0.0, 0.0, 21.148165]], "positions": [[0.170506, 1.773034, 0.017034], [0.175228, 1.777162, 3.051453], [0.168385, 1.797324, 6.10912], [0.171279, 1.76825, 9.163187], [2.674245, 1.883419, 3.047332], [2.676492, 1.885852, 6.10912], [2.670491, 1.877242, 9.163298], [0.105695, 6.055108, 0.029573], [0.106991, 5.98497, 3.063803], [0.101921, 5.971237, 6.10912], [0.109792, 5.98557, 9.150266], [2.883761, 6.188983, 3.046638], [2.877726, 6.171885, 6.10912], [2.883213, 6.185138, 9.160475], [0.091095, 9.883389, 0.014874], [0.149412, 9.893559, 3.056275], [0.150433, 9.895926, 6.10912], [0.151497, 9.900059, 9.164831], [2.670249, 9.960732, 3.051375], [2.669396, 9.965384, 6.10912], [2.662496, 9.969916, 9.166244], [1.358111, 11.862775, 1.53428], [1.371706, 11.86549, 4.58184], [1.368757, 11.864948, 7.637676], [1.445723, 3.757275, 1.537676], [1.455451, 3.747541, 4.58184], [1.450661, 3.745264, 7.634872], [1.442742, 3.740852, 10.680222], [4.362869, 3.946434, 1.538808], [4.353559, 3.930125, 4.58184], [4.351528, 3.929059, 7.636166], [-1.224537, 7.991953, 1.476176], [-1.253435, 7.993791, 4.58184], [-1.254786, 8.003439, 7.639966], [-1.228948, 7.993443, 10.731999], [1.310787, 8.145829, 1.471956], [1.32142, 8.135084, 4.58184], [1.319629, 8.138943, 7.639432], [-1.463443, 11.783219, 1.476972], [-1.465268, 11.826203, 4.58184], [-1.463899, 11.821106, 7.639018], [-1.461807, 11.7771, 10.730585], [2.955516, 4.054234, 0.023425], [2.958869, 4.057038, 3.054345], [2.962208, 4.046652, 6.10912], [2.952739, 4.051151, 9.15738], [-0.067396, 7.928028, 3.041707], [-0.058073, 7.921743, 6.10912], [-0.063664, 7.928831, 9.175383], [1.301778, 1.748626, 1.529548], [1.294874, 1.770727, 4.58184], [1.294361, 1.765343, 7.637109], [1.50578, 10.042485, 1.522661], [1.508386, 10.041201, 4.58184], [1.505174, 10.040636, 7.633771], [1.499932, 10.055224, 10.689271], [4.319927, 0.98693, 0.008771], [4.321391, 0.992026, 3.056422], [4.322955, 0.992035, 6.10912], [4.316875, 0.98275, 9.171279], [-1.497887, 10.812284, 3.043071], [-1.496774, 10.805532, 6.10912], [-1.50044, 10.805434, 9.169926], [0.036853, 4.972764, 1.523456], [0.034747, 4.939457, 4.58184], [0.031177, 4.941322, 7.635071], [2.928278, 7.221606, 1.525733], [2.918167, 7.19427, 4.58184], [2.917338, 7.201416, 7.631327], [2.925615, 7.217079, 10.680874], [0.128994, 1.728865, 12.183837], [0.133352, 1.700759, 15.172619], [0.135017, 1.710515, 18.163395], [2.722722, 1.848254, 12.183573], [2.716427, 1.838043, 15.172619], [2.719229, 1.845374, 18.167554], [2.671342, 1.881055, 0.01719], [0.104708, 6.052849, 12.172013], [0.10988, 6.065597, 15.172619], [0.108322, 6.063938, 18.164767], [2.873804, 6.163745, 12.181563], [2.877985, 6.17653, 15.172619], [2.878444, 6.182249, 18.165982], [2.875492, 6.177751, 0.01887], [0.0927, 9.881982, 12.186367], [0.094466, 9.885419, 15.172619], [0.091241, 9.878654, 18.163343], [2.697557, 10.01062, 12.187144], [2.68972, 10.014821, 15.172619], [2.695971, 10.004581, 18.161602], [2.69637, 10.018412, 0.015006], [4.285399, -0.010535, 10.726145], [4.278424, 0.017836, 13.679605], [4.275379, 0.016334, 16.666506], [4.275456, -0.012139, 19.61029], [1.435797, 3.735359, 13.676443], [1.431247, 3.733743, 16.666506], [1.438123, 3.753216, 19.656909], [4.367413, 3.940532, 10.66111], [4.383294, 3.949413, 13.678002], [4.381359, 3.947038, 16.666506], [4.377008, 3.956367, 19.671893], [-1.203577, 7.986087, 13.682808], [-1.205162, 7.995172, 16.666506], [-1.19919, 7.982701, 19.660203], [1.309755, 8.145247, 10.734693], [1.297613, 8.149088, 13.681663], [1.296515, 8.153105, 16.666506], [1.299095, 8.148677, 19.663018], [-1.459465, 11.732962, 13.681494], [-1.458646, 11.726856, 16.666506], [-1.46214, 11.738439, 19.66185], [2.965931, 4.032752, 12.17772], [2.957136, 4.036182, 15.172619], [2.960485, 4.044765, 18.166116], [-0.036246, 7.954734, 12.197345], [-0.040671, 7.960462, 15.172619], [-0.04317, 7.958805, 18.160181], [-0.037881, 7.956369, 0.003165], [1.293213, 1.73693, 10.686697], [1.293154, 1.708885, 13.678125], [1.29331, 1.702451, 16.666506], [1.301091, 1.720095, 19.654419], [1.493975, 10.069841, 13.676938], [1.490793, 10.069649, 16.666506], [1.497893, 10.057183, 19.661602], [4.321622, 0.974717, 12.19126], [4.317387, 0.966297, 15.172619], [4.319789, 0.974742, 18.151116], [-1.497981, 10.783634, 12.190776], [-1.501552, 10.782545, 15.172619], [-1.500274, 10.78536, 18.166881], [-1.496828, 10.791914, 0.010418], [0.040157, 4.966124, 10.683488], [0.049659, 4.988923, 13.677479], [0.045787, 4.989192, 16.666506], [0.044887, 4.995276, 19.666666], [2.935533, 7.231284, 13.673681], [2.934628, 7.237497, 16.666506], [2.938172, 7.234779, 19.667048]]}}, "run_times": ["r²SCAN relaxation of a strained layer in the DFT code (20 atoms): 96 s on 16 vCPUs (Intel Xeon).", "r²SCAN bands and permittivity of a strained layer in the DFT code (20 atoms): 376 s on 16 vCPUs (AMD EPYC).", "r²SCAN, HSE06, dielectric-dependent hybrid and spin–orbit levels of a strained layer in the DFT code (20 atoms): 109 s on 16 vCPUs (AMD EPYC).", "r²SCAN relaxation of a strained layer in the DFT code (20 atoms): 37 s on 16 vCPUs (AMD EPYC).", "r²SCAN bands and permittivity of a strained layer in the DFT code (20 atoms): 96 s on 16 vCPUs (AMD EPYC).", "r²SCAN, HSE06, dielectric-dependent hybrid and spin–orbit levels of a strained layer in the DFT code (20 atoms): 104 s on 16 vCPUs (AMD EPYC).", "r²SCAN relaxation of the superlattice (140 atoms): 77 s on 16 vCPUs (AMD EPYC)."]}